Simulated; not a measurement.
{"formula": "Ag3Ga", "space_group": "Imm2", "property": "orbital make-up of the electronic states", "method": {"name": "r²SCAN, with Löwdin's projections of the states", "program": "our DFT code", "known_error": "In our tests on 61 crystals, our DFT code and VASP agreed within 0.05 eV on a centre and 1 point on a share nine times in ten, but another choice of orbitals often changes a share by 10 to 60% of itself, and typically moves a centre by 0.1 eV, or by 0.3 for an early metal's d and 0.7 for a metal's p."}, "notes": ["Our DFT code projects the states on free atoms' orbitals, made orthogonal by Löwdin's method, and our own script averages over energy, so counts and shares are approximate.", "A shell's centre is the mean energy of the middle 80% of its filled states, over all its element's atoms, and its marks are the means around their 10% and 90% points. Its count includes its share of the bonds, so a formally empty shell has one too.", "Energies are from the Fermi level, and states are counted down to −12 eV, or −17 for Ga 4s and Ga 4p. A shell may have gaps between its marks, so its centre is a mean and needn't be a level. Weight in a distant band can pull a mark far out, and the centre too.", "Densities of states are of both spins, and are converged to about 5%, except beside narrow peaks and in dips. Those at the Fermi level are averaged over about 0.1 eV, so beside a steep edge they take in its tail.", "The rest of the states lies in shells that aren't named, such as most elements' outer s, or in no orbital, as between the atoms. Most metals' empty p shells aren't projected on, so their neighbours' counts and shares take in part of that weight."], "caution": "The crystal's structure or ground state is in some doubt; see the notes after the results.", "values": {"filled_shells": {"Ag 4d": {"electrons_per_atom": 9.8, "centre_eV": -5.08, "lower_mark_eV": -6.4, "upper_mark_eV": -3.7}, "Ga 4s": {"electrons_per_atom": 1.4, "centre_eV": -6.48, "lower_mark_eV": -9.2, "upper_mark_eV": -1.4}, "Ga 4p": {"electrons_per_atom": 2.6, "centre_eV": -3.5, "lower_mark_eV": -7.0, "upper_mark_eV": -0.5}}, "states_at_the_fermi_level_per_eV_per_atom": 0.26, "mean_states_per_eV_per_atom_in_ranges_from_the_fermi_level": {"−1.5 to 0 eV": 0.27, "−0.3 to 0 eV": 0.27, "0 to 0.3 eV": 0.25, "0 to 1.5 eV": 0.25}, "shares_at_the_fermi_level_percent": {"Ga 4p": 43, "Ag 4d": 14, "Ga 4s": 9, "the rest": 34}, "states_at_the_fermi_level_per_eV_per_atom_of_its_element": {"Ag 4d": 0.048, "Ga 4s": 0.095, "Ga 4p": 0.45}}, "structure": {"cell": {"a": 3.004, "b": 9.274, "c": 4.858}, "sites": [["Ag", "2a", 0, 0, 0], ["Ag", "4d", 0, 0.2417, 0.374], ["Ga", "2b", 0, 0.5, 0.0091]], "relaxed_in": "r²SCAN", "starting_structure": "a calculated one from the Alexandria database"}, "ground_state": {"method": "r²SCAN", "program": "our DFT code", "energy_above_hull_meV_per_atom": 23, "magnetic_order": "none"}, "notes_on_the_results": {"notes": ["Within 1.5 eV of the Fermi level the density of states, per eV and atom and averaged over about 0.1 eV, is highest (0.30) at −0.90 eV. Within 1.5 eV of the Fermi level it is lowest (0.23) at +1.25 eV.", "The remaining notes are on the crystal's structure and ground state.", "Another structure of this formula, one built by analogy with a form of Ag₃Al, in space group R3, lies 23 meV per atom below the crystal."]}, "run_times": {"this_property": ["Our DFT code, r²SCAN single point with density of states (4 atoms, 12×12×12 k-mesh, 23×23×23 k-mesh for the density of states): 40 s on 16 vCPUs (AMD EPYC)."]}}